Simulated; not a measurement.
{"formula": "Sr2Ag2IrO6", "space_group": "C2/m", "property": "magnetic ground state among collinear orders", "method": {"name": "r²SCAN", "program": "dft", "known_error": "On insulators without a U in our tests, it told rightly whether a magnet has a net moment or is an antiferromagnet in 124 of 135, missed measured ordered moments by 0.4 μB on average, and gave an order to 9 of 22 that really have none. Its competing phases and elements may have used any of our builds. Put on one zero, their energies agreed within 0.13 meV per atom in nine of ten, but about one magnetic run in fifty ended in another state."}, "notes": ["The moments are spins alone, and a site's is that within a sphere whose radius is about 0.4 of its atom's shortest bond. That holds only a third to three quarters of a 4d or 5d ion's spin.", "A label such as O1 counts that element's sites, in the structure's order.", "The values with spin–orbit coupling rest on a further run, with no atom moved and the spins started along c. All the others leave it out.", "The magnetic orders were compared without spin–orbit coupling, which is strong on Ir, and can change which is lowest."], "caution": "Some of these results are doubtful; see the notes after them.", "structure": {"cell": {"a": 6.068, "b": 10.602, "c": 6.169, "beta": 94.2}, "sites": [["Ag", "4g", 0, 0.1373, 0], ["Sr", "4h", 0, 0.335, 0.5], ["Ir", "2c", 0, 0, 0.5], ["O", "4i", 0.2745, 0, 0.6667], ["O", "8j", 0.1184, 0.1361, 0.3233]], "relaxed_in": "r²SCAN", "starting_structure": "a calculated one from the Alexandria database"}, "values": {"magnetic_order": "antiferromagnetic", "kind_of_order_is_decided_in_this_method": true, "net_moment_μB_per_formula_unit": 0.0, "site_moments_μB": {"Ir": [1.09, -1.09], "O1": [0.31, -0.31], "O2": [0.1, -0.1]}, "with_spin_orbit": {"sizes_of_spin_moments_μB": {"Ir": 1.01, "O": {"from": 0.09, "to": 0.3}}}, "without_it_on_the_same_k_points": {"sizes_of_spin_moments_μB": {"Ir": 1.09, "O": {"from": 0.1, "to": 0.31}}}, "list_of_orders": [{"order": "the ground state's order (spins opposed in none of the Ir–Ir pairs at 6.07 Å, all at 6.11 Å and all at 6.17 Å)", "energy_meV_per_magnetic_atom": -16.6}, {"order": "spins opposed in all of the Ir–Ir pairs at 6.07 Å, half at 6.11 Å and all at 6.17 Å", "energy_meV_per_magnetic_atom": -15.1}, {"order": "spins opposed in none of the Ir–Ir pairs at 6.07 Å, none at 6.11 Å and all at 6.17 Å", "energy_meV_per_magnetic_atom": -10.3}, {"order": "spins opposed in none of the Ir–Ir pairs at 6.07 Å, all at 6.11 Å and none at 6.17 Å", "energy_meV_per_magnetic_atom": -7.2}, {"order": "parallel spins", "energy_meV_per_magnetic_atom": 0}]}, "ground_state": {"method": "r²SCAN", "program": "dft", "energy_above_hull_meV_per_atom": 102}, "notes_on_the_results": {"notes": ["By their coarse meshes of k-points, the list's energies can be several meV off.", "Spins are parallel out to 6.07 Å, and opposed in all of the Ir–Ir pairs at 6.11 Å and in all at 6.17 Å. With its spins parallel, the net moment is 3.00 μB per formula unit, which counts the spin outside the spheres too.", "This is the lowest state found from 11 collinear starts. The list's distances and energies, per Ir, are from rougher runs with fewer k-points, on the structure relaxed from parallel spins. With the full k-points, and relaxed only where that promised a gain, this state lies 16.5 meV per Ir below parallel spins. Relaxing this order promised next to no gain, so its structure is the one to which the parallel start relaxed. The list leaves out further states, from −5.2 up. In the list, the state at 0 is a metal.", "Without a U, the gap in r²SCAN of a compound with moments on an open d shell can be several times too narrow."]}}